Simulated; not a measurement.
{"formula": "CaCr3O(PO4)3", "space_group": "P2_1/m", "property": "Bader charges", "method": {"name": "r²SCAN+U (U = 1 eV on Cr), with Bader's analysis of the density", "program": "our DFT code", "known_error": "In our tests on over 100 crystals, our DFT code's and VASP's mean charges of an element differed by 0.01 e in the median, and by about 0.3 e at most, in perchlorates, where our DFT code's match a calculation with all the electrons."}, "notes": ["Sites are numbered by element in the order of the structure's list, and are given only where an element's atoms differ by 0.05 e or more.", "A Bader charge is not an oxidation state: in a salt it's usually smaller, and in an alloy it also counts how the atoms share the space.", "Our own script averages the atoms' charges, and gives any maximum of the density on a bond between two like atoms of a non-metal or metalloid to those atoms.", "The remaining notes are on the crystal's structure and ground state.", "In our tests on oxides, the gap in r²SCAN with a U missed measured ones by 0.5 eV on average, and was about as often too wide as too narrow.", "r²SCAN+U can choose the wrong magnetic order, or give one to a crystal that really has none."], "caution": "The crystal's structure or ground state is in some doubt; see the notes after the results.", "values": {"mean_charges_e": {"Ca": 1.69, "Cr": 1.96, "P": 3.89, "O": -1.48}, "charges_of_unlike_sites_e": {"Cr1": 1.94, "Cr2": 1.95, "Cr3": 1.99, "O1": -1.45, "O2": -1.2, "O3": -1.5, "O4": -1.51, "O5": -1.48, "O6": -1.52, "O7": -1.48, "O8": -1.52, "O9": -1.51, "O10": -1.52}, "mean_basin_volumes_Å3": {"Ca": 12.4, "Cr": 8.2, "P": 2.8, "O": 14.5}}, "structure": {"cell": {"a": 7.403, "b": 6.284, "c": 10.218, "beta": 100.57}, "sites": [["Ca", "2e", 0.333, 0.25, 0.8008], ["Cr", "2a", 0, 0, 0], ["Cr", "2e", 0.3595, 0.25, 0.1991], ["Cr", "2e", 0.7713, 0.25, 0.4394], ["P", "2e", 0.2095, 0.25, 0.4829], ["P", "2e", 0.6851, 0.25, 0.1114], ["P", "2e", 0.7397, 0.25, 0.7645], ["O", "2e", 0.0125, 0.25, 0.404], ["O", "2e", 0.1201, 0.25, 0.098], ["O", "2e", 0.3439, 0.25, 0.387], ["O", "2e", 0.4878, 0.25, 0.0327], ["O", "2e", 0.6442, 0.25, 0.2556], ["O", "2e", 0.8008, 0.25, 0.6314], ["O", "2e", 0.9182, 0.25, 0.8746], ["O", "4f", 0.2097, 0.5461, 0.9069], ["O", "4f", 0.248, 0.0599, 0.5805], ["O", "4f", 0.3807, 0.5613, 0.2111]], "relaxed_in": "r²SCAN+U (U = 1 eV on Cr)", "starting_structure": "a calculated one from the Materials Project"}, "ground_state": {"method": "r²SCAN+U", "program": "our DFT code", "energy_above_hull_meV_per_atom": 21, "magnetic_order": "ferrimagnetic", "kind_of_order_is_decided_in_this_method": false}, "notes_on_the_results": {"notes": ["The remaining notes are on the crystal's structure and ground state.", "The magnetic order is undecided, since the lowest states are too close to rank with confidence.", "The gap depends on the order: in r²SCAN+U and on the same k-points, another state, with opposed spins and no net moment, has a gap that is 0.51 eV wider."]}, "run_times": {"this_property": ["Our DFT code, r²SCAN+U single point with Bader charges (40 atoms, 96 k-points, spin-polarised): 2.5 min on 16 vCPUs (AMD EPYC)."]}}